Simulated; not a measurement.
{"formula": "Ag2Te", "space_group": "P2_1/c", "property": "relaxed structure and ground state", "method": {"name": "LDA", "program": "dft", "in_general": "The crystal is relaxed with density functional theory in a plane-wave PAW code, using LDA, the local density approximation, with spin. DFT starts from a learned potential's guess (PET-MAD or PET-OMat) where that lies near the starting structure, and from the starting structure too where the guess goes far. A few collinear magnetic orders are tried wherever a moment survives, and the relaxation keeps the starting symmetry unless such an order lowers it. All this is at 0 K, for perfectly ordered crystals, without zero-point energy, spin–orbit coupling, a Hubbard U or long-range dispersion forces.", "caveats": ["Its PAW files were made for PBE, and in tests two programs' LDA formation energies typically differed by 0.01 eV per atom, and by 0.02 in oxides."]}, "values": {"volume_Å3_per_atom": 21.03, "density_g_per_cm3": 9.04, "formation_energy_eV_per_atom": -0.014, "band_gap_eV": 0.0, "magnetic_order": "none"}, "structure": {"cell": {"a": 7.729, "b": 4.35, "c": 8.896, "beta": 122.46}, "sites": [["Ag", "4e", 0.0368, 0.1172, 0.16], ["Ag", "4e", 0.3301, 0.6368, 0.3463], ["Te", "4e", 0.2778, 0.1386, 0.5358]], "relaxed_in": "LDA", "starting_structure": "a measured one from the Crystallography Open Database", "before_relaxation": {"space_group": "P2_1/c", "cell": {"a": 8.058, "b": 4.468, "c": 8.977, "beta": 123.03}, "sites": [["Ag", "4e", 0.0188, 0.1507, 0.1478], ["Ag", "4e", 0.3327, 0.6617, 0.337], ["Te", "4e", 0.2718, 0.1584, 0.5293]]}}, "measured": ["Measured at 295 K: a = 8.058 Å, b = 4.468 Å, c = 8.977 Å and β = 123.03° (Acta Crystallographica C, 1993; COD 2001429). The relaxed volume is 6.9% smaller. In the measured cell, the relaxed fractional coordinates put every atom within 0.20 Å of its measured place."], "notes_on_the_results": {"notes": ["Relaxed Ag₂Te: space group P2_1/c, 12 atoms in the primitive cell, 21.03 Å³ per atom, 9.04 g/cm³", "Neighbours: Ag1 has 6 Ag at 2.78 to 2.99 Å and 4 Te at 2.82 to 3.09 Å. Ag2 has 4 Te at 2.80 to 2.92 Å and 4 Ag at 2.81 to 2.99 Å. Te has 8 Ag at 2.80 to 3.09 Å.", "Formation energy: −0.014 eV per atom, from fcc Ag (space group Fm-3m) and trigonal Te (space group P3_121).", "Magnetism: no moments. No lower state came from starting with parallel spins.", "Band gap (LDA): none, as the valence and conduction bands overlap, by at least 0.20 eV. The density of states at the Fermi level, averaged over about 0.1 eV, is 0.04 per eV per atom."]}, "run_times": {"this_calculation": ["LDA single point, 4 runs (12 atoms): from 8 s (140 k-points, light settings) to 32 s (140 k-points, spin-polarised, light settings) on 4 vCPUs (AMD EPYC), summing to 79 s.", "LDA single point (12 atoms, 360 k-points): 7 s on 16 vCPUs (AMD EPYC).", "LDA relaxation (12 atoms, 144 k-points, 6 steps): 30 s on 16 vCPUs (AMD EPYC).", "LDA single point with band energies (12 atoms, 180 k-points, bands at 276 k-points): 37 s on 16 vCPUs (Intel Xeon).", "LDA single point with band energies, 2 runs (12 atoms, 180 k-points): 21 s (bands at 30 k-points) and 24 s (bands at 37 k-points) on 4 vCPUs (AMD EPYC).", "Together these used 28 vCPU-minutes."]}}